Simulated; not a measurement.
{"series": "Binding of Cl⁻, to give Hf(IV) with n × chloride, at a net charge of +4 − n", "what_changes": "the number of ligands, n", "about": "These values are gathered from the members' own records, and the series may have further members that aren't given here. A pair of members is compared in the methods that have both. The methods disagree on it if two put it in opposite orders, each by more than any stated margin, and it's otherwise too close to tell if one is within that margin. Signs are counted likewise. A percentage is null where the mean size is within the margin. Agreement between methods doesn't show that they're right.", "quantities": [{"quantity": "log₁₀ K of binding, with 12 outer waters", "methods_and_checks": ["Single points in def2-TZVPD and SMD water, with any CCSD(T) in a local approximation (DLPNO) and near its basis limit, on B3LYP-D4's structures and vibrations of the lowest forms that a learned potential proposed, at 25 °C. Any CCSD(T) has ωB97M-V's outer waters. All methods share their arrangements, which scatter by about 6 kJ/mol a solute, so small differences between members may be chance. Against 553 binding constants that were measured, or follow from measured constants, ωB97M-V's values with 12 outer waters were 2.5 powers of ten off on average (50% of their mean size), with a mean error of +1.8. The other methods' average misses were: PBE0-D3(BJ) 3.3, r²SCAN-D4 2.9, CCSD(T) 2.5 (on 131). Between like-charged cases that differ only in the ion or the ligand, the 2741 changes were off by 67% of their measured mean size, and 92% of the 1754 of a power of ten or more had the right sign. Within one oxidation state, the 2708 changes were off by 67% of their measured mean size, and 92% of the 1736 of a power of ten or more had the right sign. The check of ωB97M-V, whose marks were 2 powers of ten, 50% and 85%, was missed."], "members": [{"member": "n = 1", "note": "[Hf(H₂O)₈]⁴⁺ + Cl⁻ ⇌ [HfCl(H₂O)₇]³⁺ + H₂O.", "ωB97M-V": -6.3, "PBE0-D3(BJ)": -5.3, "r²SCAN-D4": -6.1, "CCSD(T)": -4.0}, {"member": "n = 2", "note": "[HfCl(H₂O)₇]³⁺ + Cl⁻ ⇌ [HfCl₂(H₂O)₅]²⁺ + 2 H₂O.", "ωB97M-V": 0.6, "PBE0-D3(BJ)": 3.2, "r²SCAN-D4": 1.4, "CCSD(T)": 3.5}, {"member": "n = 3", "note": "[HfCl₂(H₂O)₅]²⁺ + Cl⁻ ⇌ [HfCl₃(H₂O)₄]⁺ + H₂O.", "ωB97M-V": -2.7, "PBE0-D3(BJ)": -2.8, "r²SCAN-D4": -3.8, "CCSD(T)": -1.4}, {"member": "n = 4", "note": "[HfCl₃(H₂O)₄]⁺ + Cl⁻ ⇌ [HfCl₄(H₂O)₂] + 2 H₂O.", "ωB97M-V": -3.3, "PBE0-D3(BJ)": -0.4, "r²SCAN-D4": -2.0, "CCSD(T)": -1.0}, {"member": "n = 5", "note": "[HfCl₄(H₂O)₂] + Cl⁻ ⇌ [HfCl₅(H₂O)]⁻ + H₂O.", "ωB97M-V": -4.0, "PBE0-D3(BJ)": -3.7, "r²SCAN-D4": -4.7, "CCSD(T)": -3.2}, {"member": "n = 6", "note": "[HfCl₅(H₂O)]⁻ + Cl⁻ ⇌ [HfCl₆]²⁻ + H₂O.", "ωB97M-V": -6.3, "PBE0-D3(BJ)": -6.9, "r²SCAN-D4": -8.2, "CCSD(T)": -5.8}], "agreement": {"margin": 0.5, "all methods": {"on_each_member's_sign": {"agree": 5, "disagree": 0, "too_close_to_tell": 1}, "on_each_pair's_order": {"agree": 13, "disagree": 1, "too_close_to_tell": 1}}, "PBE0-D3(BJ) against ωB97M-V": {"on_each_member's_sign": {"agree": 5, "disagree": 0, "too_close_to_tell": 1}, "on_each_pair's_order": {"agree": 13, "disagree": 1, "too_close_to_tell": 1}, "mean_difference": 1.02, "mean_absolute_difference_as_percent_of_the_mean_size": 32.3, "mean_absolute_difference_in_changes_between_members_as_percent_of_their_mean_size": 57.2}, "r²SCAN-D4 against ωB97M-V": {"on_each_member's_sign": {"agree": 6, "disagree": 0}, "on_each_pair's_order": {"agree": 13, "disagree": 1, "too_close_to_tell": 1}, "mean_difference": -0.233, "mean_absolute_difference_as_percent_of_the_mean_size": 25.9, "mean_absolute_difference_in_changes_between_members_as_percent_of_their_mean_size": 49.1}, "CCSD(T) against ωB97M-V": {"on_each_member's_sign": {"agree": 6, "disagree": 0}, "on_each_pair's_order": {"agree": 13, "disagree": 0, "too_close_to_tell": 2}, "mean_difference": 1.68, "mean_absolute_difference_as_percent_of_the_mean_size": 43.5, "mean_absolute_difference_in_changes_between_members_as_percent_of_their_mean_size": 38.0}}}, {"quantity": "log₁₀ K of binding, with no outer waters", "methods_and_checks": ["Single points in def2-TZVPD and SMD water, with any CCSD(T) in a local approximation (DLPNO) and near its basis limit, on B3LYP-D4's structures and vibrations of the lowest forms that a learned potential proposed, at 25 °C. Each species' form was chosen by ωB97M-V, allowing for outer waters, and so needn't be its lowest without them, or in another method. Against 553 binding constants that were measured, or follow from measured constants, ωB97M-V's values with no outer waters were 9.3 powers of ten off on average (185% of their mean size), with a mean error of +9.3. The other methods' average misses were: PBE0-D3(BJ) 10.0, r²SCAN-D4 10.1, LC-ωPBE-D3(BJ) 10.4, CCSD(T) 9.1 (on 188). Between like-charged cases that differ only in the ion or the ligand, the 2741 changes were off by 121% of their measured mean size, and 93% of the 1754 of a power of ten or more had the right sign. Within one oxidation state, the 2708 changes were off by 120% of their measured mean size, and 93% of the 1736 of a power of ten or more had the right sign. The check of ωB97M-V, whose marks were 2 powers of ten, 50% and 85%, was missed."], "members": [{"member": "n = 1", "note": "[Hf(H₂O)₈]⁴⁺ + Cl⁻ ⇌ [HfCl(H₂O)₇]³⁺ + H₂O.", "ωB97M-V": 7.9, "PBE0-D3(BJ)": 9.0, "r²SCAN-D4": 8.8, "LC-ωPBE-D3(BJ)": 8.6, "CCSD(T)": 10.2}, {"member": "n = 2", "note": "[HfCl(H₂O)₇]³⁺ + Cl⁻ ⇌ [HfCl₂(H₂O)₅]²⁺ + 2 H₂O.", "ωB97M-V": 8.0, "PBE0-D3(BJ)": 10.2, "r²SCAN-D4": 8.9, "LC-ωPBE-D3(BJ)": 9.7, "CCSD(T)": 10.9}, {"member": "n = 3", "note": "[HfCl₂(H₂O)₅]²⁺ + Cl⁻ ⇌ [HfCl₃(H₂O)₄]⁺ + H₂O.", "ωB97M-V": 9.7, "PBE0-D3(BJ)": 10.6, "r²SCAN-D4": 10.3, "LC-ωPBE-D3(BJ)": 10.5, "CCSD(T)": 10.9}, {"member": "n = 4", "note": "[HfCl₃(H₂O)₄]⁺ + Cl⁻ ⇌ [HfCl₄(H₂O)₂] + 2 H₂O.", "ωB97M-V": 8.8, "PBE0-D3(BJ)": 11.0, "r²SCAN-D4": 9.8, "LC-ωPBE-D3(BJ)": 10.2, "CCSD(T)": 11.1}, {"member": "n = 5", "note": "[HfCl₄(H₂O)₂] + Cl⁻ ⇌ [HfCl₅(H₂O)]⁻ + H₂O.", "ωB97M-V": 7.1, "PBE0-D3(BJ)": 7.7, "r²SCAN-D4": 7.3, "LC-ωPBE-D3(BJ)": 7.7, "CCSD(T)": 7.9}, {"member": "n = 6", "note": "[HfCl₅(H₂O)]⁻ + Cl⁻ ⇌ [HfCl₆]²⁻ + H₂O.", "ωB97M-V": 4.7, "PBE0-D3(BJ)": 5.0, "r²SCAN-D4": 4.6, "LC-ωPBE-D3(BJ)": 5.2, "CCSD(T)": 5.2}], "agreement": {"margin": 0.5, "all methods": {"on_each_member's_sign": {"agree": 6, "disagree": 0}, "on_each_pair's_order": {"agree": 11, "disagree": 0, "too_close_to_tell": 4}}, "PBE0-D3(BJ) against ωB97M-V": {"on_each_member's_sign": {"agree": 6, "disagree": 0}, "on_each_pair's_order": {"agree": 12, "disagree": 0, "too_close_to_tell": 3}, "mean_difference": 1.22, "mean_absolute_difference_as_percent_of_the_mean_size": 15.8, "mean_absolute_difference_in_changes_between_members_as_percent_of_their_mean_size": 48.0}, "r²SCAN-D4 against ωB97M-V": {"on_each_member's_sign": {"agree": 6, "disagree": 0}, "on_each_pair's_order": {"agree": 13, "disagree": 0, "too_close_to_tell": 2}, "mean_difference": 0.583, "mean_absolute_difference_as_percent_of_the_mean_size": 8.0, "mean_absolute_difference_in_changes_between_members_as_percent_of_their_mean_size": 26.2}, "LC-ωPBE-D3(BJ) against ωB97M-V": {"on_each_member's_sign": {"agree": 6, "disagree": 0}, "on_each_pair's_order": {"agree": 12, "disagree": 0, "too_close_to_tell": 3}, "mean_difference": 0.95, "mean_absolute_difference_as_percent_of_the_mean_size": 12.3, "mean_absolute_difference_in_changes_between_members_as_percent_of_their_mean_size": 28.1}, "CCSD(T) against ωB97M-V": {"on_each_member's_sign": {"agree": 6, "disagree": 0}, "on_each_pair's_order": {"agree": 11, "disagree": 0, "too_close_to_tell": 4}, "mean_difference": 1.67, "mean_absolute_difference_as_percent_of_the_mean_size": 21.6, "mean_absolute_difference_in_changes_between_members_as_percent_of_their_mean_size": 58.3}}}, {"quantity": "the product's shortest bond from the centre to that ligand, in Å", "methods_and_checks": ["B3LYP-D4 in C-PCM water, with no outer waters. Each species' form was chosen by ωB97M-V, allowing for outer waters, and so needn't be its lowest without them, or in another method."], "members": [{"member": "n = 1", "note": "In [HfCl(H₂O)₇]³⁺.", "B3LYP-D4": 2.479}, {"member": "n = 2", "note": "In [HfCl₂(H₂O)₅]²⁺.", "B3LYP-D4": 2.417}, {"member": "n = 3", "note": "In [HfCl₃(H₂O)₄]⁺.", "B3LYP-D4": 2.449}, {"member": "n = 4", "note": "In [HfCl₄(H₂O)₂].", "B3LYP-D4": 2.414}, {"member": "n = 5", "note": "In [HfCl₅(H₂O)]⁻.", "B3LYP-D4": 2.427}, {"member": "n = 6", "note": "In [HfCl₆]²⁻.", "B3LYP-D4": 2.498}]}]}